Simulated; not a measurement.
{"formula": "Y2HfAu6", "space_group": "C2/m", "property": "plasma frequency and Fermi velocity", "method": {"name": "r²SCAN", "program": "The DFT code and BoltzTraP2 26.3.1", "known_error": "In our tests on 28 metals, its plasma frequencies missed the measured ones by 13% in the median and were mostly too high, most of all in the magnets Fe and FeSn, at 1.7 and 2.6 times the measured."}, "notes": ["BoltzTraP2 interpolated the bands from 2348 irreducible k-points. The sums over the Fermi surface are at 300 K, without spin–orbit coupling. The plasma frequency is Drude's, unscreened. All electrons are taken to have one mean free path λ, which isn't calculated. Correlations that make electrons heavier are left out."], "structure": {"cell": {"a": 5.148, "b": 16.05, "c": 5.12, "beta": 120.22}, "sites": [["Y", "4g", 0, 0.3337, 0], ["Hf", "2c", 0, 0, 0.5], ["Au", "4i", 0.3389, 0, 0.1686], ["Au", "8j", 0.1617, 0.1583, 0.335]], "relaxed_in": "r²SCAN", "starting_structure": "a calculated one from the Alexandria database"}, "values": {"plasma_frequency_eV": 3.29, "rms_fermi_velocity_1e5_m_per_s": 4.75, "resistivity_times_mean_free_path_1e-16_ohm_m2": 23.5, "lowest_plasma_frequency_eV": 2.77, "highest_plasma_frequency_eV": 4.09, "resistivity_times_mean_free_path_along_best_axis_1e-16_ohm_m2": 15.9, "resistivity_times_mean_free_path_along_worst_axis_1e-16_ohm_m2": 32.1}, "ground_state": {"method": "r²SCAN", "program": "dft", "energy_above_hull_meV_per_atom": 88, "magnetic_order": "none"}, "notes_on_the_results": {"notes": ["The plasma frequency is 4.09 eV at 18° from a, 2.85 along b and 2.77 at 18° from the normal to the ab plane, with a root mean square of 3.29. On their own k-mesh, these sums have 0.37 states per eV and atom at the Fermi level.", "The resistivity times λ is 15.9 × 10⁻¹⁶ Ω m² at 14° from a, 29.7 along b and 32.1 at 14° from the normal to the ab plane, with a harmonic mean of 23.5."]}, "run_times": {"this_property": ["r²SCAN single point with band energies, 8 runs (9 atoms, 256 k-points): from 13 s (bands at 136 k-points) to 53 s (bands at 1,174 k-points) on 16 vCPUs, summing to 3.7 min.", "BoltzTraP2, band interpolation and Boltzmann transport, 4 runs (9 atoms, 4 bands): from 3 s (136 irreducible k-points) to 28 s (2,348 irreducible k-points) on 4 vCPUs (AMD EPYC), summing to 41 s.", "Together these used 61 vCPU-minutes."]}}